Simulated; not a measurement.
{"material": "amorphous Al₂Ba₂O₅ on 4H-SiC", "family": "amorphous insulators on GaN and silicon carbide", "design": {"channel": "4H-SiC", "host": "Al", "guest": "Ba", "share": 0.5, "nitrogen": 0}, "what": "one cell of amorphous Al₂Ba₂O₅", "formula": "Al24Ba24O60", "method": "Quenched from the melt with the learned potential PET-MAD, which also gave the vibrations, and relaxed with its cell in r²SCAN (our DFT code). The gap with vibrations is from one snapshot, so its difference from the gap at rest is noisy. A gap is at Γ. It passes over one filled level for every 20 anions, and up to as many empty ones that are spread over fewer than ten atoms. Our DFT code is version 0.2.0, and VASP is version 6.6.1, in our patched build r10. PET-MAD gives forces in two ways, as the gradient of its energy and by a quicker direct prediction, which needn't agree with it. This cell was quenched with the gradient, and the glasses in the method's own check against measurements with the direct forces. The optical permittivity is from r²SCAN in VASP.", "check_against_measurements": {"summary": "Barriers for holes were compared with 18 photoemission values from three groups, mostly of simple oxides on GaN. A change of insulator within one group's values was 0.63 eV off, against 1.03 eV for predicting no change, but among the metal oxides alone it was hardly better than predicting no change. Barriers for electrons failed the same check (1.6 eV off, no better than no change), and oxynitrides, the interface's own dipole and the other properties are unchecked.", "properties": {"barrier for holes": {"bar": "missed, with an error in a change of 0.63 eV, where 0.5 was allowed and predicting no change gives 1.03", "least_change_taken_as_resolved": "0.65 eV"}}, "failed": {"barrier for electrons": "an error in a change of 1.63 eV, against a bar of 0.50 and 1.60 for predicting no change"}}, "known_limit": "Against 12 measured cases on GaN and SiC, ten of this method's conduction edges were within about 0.8 eV, as often high as low. MgO's was about 3 eV too low, and that of an oxide of Al and Ti 1.5 eV too high. So a change in the barrier for electrons between insulators was no better than predicting none.", "caveats": ["By our own rule, a cell is partly crystallised if its cations' strongest Bragg peak is over half a perfect crystal's. Glassy ones have 0.15 to 0.4 of it, and some lie between.", "The hybrid's gaps of these glasses can miss those of real films by about 2 eV either way. Silica's is 9.9 eV against a measured 8.9 (Afanas'ev and Stesmans, 2000), and MgO's barriers on GaN are 2.3 eV for holes and 0.1 for electrons, against a measured 1.2 and 2.8 (Supardan and colleagues, 2019)."], "quench_ps": 13.8, "partly_crystallised": false, "density_g_cm3": 4.356, "optical_permittivity_zz": 3.017, "gap_ev": {"r2scan": 3.667, "hse06": 4.597, "dielectric_dependent_pbe0": 6.049, "dielectric_dependent_pbe0_with_vibrations": 5.733}, "cations": {"Al": {"anions_around": 4.0, "median_bond_angstrom": 1.768}, "Ba": {"anions_around": 5.917, "median_bond_angstrom": 2.749}}, "largest_force_left_ev_angstrom": 0.034, "structure_from_learned_potential": {"lattice_angstrom": [[12.341, 0.0, 0.0], [0.0, 12.341, 0.0], [0.0, 0.0, 12.341]], "sites_fractional": [["O", 0.6531, 0.6565, 0.0391], ["O", 0.3845, 0.535, 0.3894], ["O", 0.8252, 0.2215, 0.5341], ["Ba", 0.4728, 0.6635, 0.9017], ["O", 0.5012, 0.7619, 0.2752], ["O", 0.7696, 0.0892, 0.0435], ["Ba", 0.4886, 0.1532, 0.2212], ["Ba", 0.0212, 0.1194, 0.5925], ["Al", 0.1926, 0.868, 0.6051], ["O", 0.605, 0.2428, 0.0518], ["Al", 0.3154, 0.0335, 0.4339], ["O", 0.088, 0.6613, 0.1028], ["O", 0.3113, 0.6975, 0.0378], ["Ba", 0.6928, 0.591, 0.7301], ["Ba", 0.0833, 0.5955, 0.3246], ["O", 0.4406, 0.339, 0.4918], ["Al", 0.6707, 0.1508, 0.9623], ["Ba", 0.4009, 0.8701, 0.1253], ["O", 0.3517, 0.9248, 0.3423], ["O", 0.8142, 0.6932, 0.8701], ["Al", 0.7874, 0.0217, 0.3428], ["Al", 0.8389, 0.4901, 0.2885], ["Al", 0.701, 0.9753, 0.0927], ["Ba", 0.3711, 0.6616, 0.5728], ["O", 0.9297, 0.1753, 0.7655], ["O", 0.463, 0.865, 0.9065], ["Al", 0.1925, 0.6162, 0.0189], ["O", 0.3751, 0.0612, 0.9105], ["O", 0.715, 0.5203, 0.2168], ["O", 0.9949, 0.148, 0.1736], ["Al", 0.7588, 0.2507, 0.4144], ["O", 0.7273, 0.9575, 0.232], ["O", 0.5283, 0.4603, 0.0829], ["O", 0.8051, 0.1645, 0.3085], ["Ba", 0.8921, 0.4141, 0.571], ["O", 0.523, 0.852, 0.5005], ["Al", 0.0073, 0.7779, 0.1203], ["O", 0.9668, 0.3244, 0.9482], ["O", 0.8748, 0.7235, 0.0908], ["Al", 0.8879, 0.2887, 0.8358], ["O", 0.7562, 0.242, 0.8912], ["O", 0.5658, 0.3796, 0.8733], ["O", 0.7277, 0.8697, 0.0069], ["Ba", 0.7155, 0.116, 0.6758], ["Al", 0.5061, 0.2113, 0.4954], ["Al", 0.4622, 0.8467, 0.3763], ["Al", 0.1683, 0.2432, 0.4163], ["O", 0.5581, 0.0053, 0.0739], ["O", 0.7122, 0.5458, 0.5373], ["O", 0.21, 0.1119, 0.3817], ["Ba", 0.4473, 0.9761, 0.6854], ["O", 0.8657, 0.6035, 0.3749], ["Al", 0.5109, 0.3391, 0.0032], ["Ba", 0.9448, 0.5437, 0.9872], ["O", 0.4351, 0.108, 0.4319], ["O", 0.5276, 0.1828, 0.6318], ["Ba", 0.9895, 0.0831, 0.9741], ["Ba", 0.0829, 0.6341, 0.6818], ["O", 0.6021, 0.0721, 0.8666], ["O", 0.0578, 0.889, 0.0418], ["Ba", 0.8182, 0.2868, 0.1248], ["Ba", 0.7217, 0.7449, 0.2472], ["Al", 0.7676, 0.7378, 0.9955], ["Al", 0.7999, 0.6485, 0.4966], ["O", 0.8844, 0.6805, 0.6074], ["O", 0.2784, 0.8113, 0.7056], ["O", 0.934, 0.0183, 0.3661], ["O", 0.6858, 0.8957, 0.6605], ["O", 0.0255, 0.8037, 0.2602], ["Ba", 0.8615, 0.8457, 0.7489], ["O", 0.9468, 0.4566, 0.2038], ["Al", 0.1469, 0.4079, 0.5879], ["Ba", 0.2225, 0.8515, 0.8936], ["O", 0.0704, 0.4924, 0.5034], ["O", 0.7162, 0.9953, 0.46], ["Ba", 0.1397, 0.9844, 0.2226], ["O", 0.2802, 0.4615, 0.5801], ["O", 0.3217, 0.0751, 0.1314], ["O", 0.2162, 0.4833, 0.0677], ["Ba", 0.1268, 0.3176, 0.1671], ["Ba", 0.1699, 0.3654, 0.8862], ["O", 0.061, 0.9096, 0.6523], ["O", 0.7944, 0.3804, 0.3679], ["Al", 0.6666, 0.8768, 0.5218], ["O", 0.1476, 0.6212, 0.8843], ["Ba", 0.5922, 0.4639, 0.3982], ["O", 0.8064, 0.4039, 0.7825], ["O", 0.4861, 0.5734, 0.7172], ["O", 0.0818, 0.4209, 0.7127], ["O", 0.2436, 0.3506, 0.3566], ["O", 0.7387, 0.7708, 0.458], ["Al", 0.7064, 0.376, 0.8844], ["Al", 0.6591, 0.5223, 0.0856], ["Ba", 0.9756, 0.8327, 0.4541], ["Al", 0.9528, 0.1485, 0.3077], ["O", 0.1626, 0.2693, 0.5558], ["Al", 0.5021, 0.9983, 0.9368], ["O", 0.1757, 0.1797, 0.9831], ["Ba", 0.4355, 0.3654, 0.7058], ["O", 0.0324, 0.2419, 0.3739], ["O", 0.6175, 0.2448, 0.411], ["O", 0.3839, 0.2772, 0.0096], ["Ba", 0.3783, 0.5541, 0.1876], ["Al", 0.3122, 0.1473, 0.0066], ["O", 0.7439, 0.4493, 0.9988], ["Al", 0.3306, 0.4191, 0.4495], ["O", 0.1654, 0.7593, 0.5148], ["O", 0.2733, 0.9783, 0.5575]]}, "structure_after_r2scan": {"lattice_angstrom": [[12.074, -0.735, -0.276], [-0.735, 12.692, -0.23], [-0.276, -0.23, 12.252]], "sites_fractional": [["O", 0.6647, 0.6473, 0.0564], ["O", 0.3802, 0.513, 0.3748], ["O", 0.8259, 0.2363, 0.5436], ["Ba", 0.5025, 0.713, 0.8904], ["O", 0.4904, 0.7652, 0.2493], ["O", 0.7174, 0.0857, 0.0755], ["Ba", 0.4785, 0.1488, 0.2314], ["Ba", 0.9913, 0.1437, 0.6063], ["Al", 0.2087, 0.8267, 0.5827], ["O", 0.5673, 0.2394, 0.0519], ["Al", 0.351, 0.0234, 0.4409], ["O", 0.1242, 0.7252, 0.0315], ["O", 0.3442, 0.6821, 0.0153], ["Ba", 0.6944, 0.5674, 0.7391], ["Ba", 0.1195, 0.568, 0.3483], ["O", 0.4268, 0.3205, 0.4739], ["Al", 0.6413, 0.1519, 0.9789], ["Ba", 0.3274, 0.8411, 0.1421], ["O", 0.4111, 0.9573, 0.3303], ["O", 0.7704, 0.7278, 0.8703], ["Al", 0.7558, 0.0196, 0.3516], ["Al", 0.8435, 0.5032, 0.3062], ["Al", 0.6478, 0.9643, 0.1158], ["Ba", 0.4256, 0.6501, 0.5501], ["O", 0.9022, 0.1735, 0.7862], ["O", 0.4143, 0.8845, 0.8697], ["Al", 0.2064, 0.6224, 0.998], ["O", 0.3286, 0.0542, 0.9683], ["O", 0.7183, 0.5306, 0.2338], ["O", 0.9818, 0.1623, 0.1725], ["Al", 0.7612, 0.2528, 0.4183], ["O", 0.6398, 0.9575, 0.2691], ["O", 0.5279, 0.4483, 0.092], ["O", 0.8067, 0.1564, 0.325], ["Ba", 0.881, 0.4275, 0.5956], ["O", 0.5641, 0.8418, 0.466], ["Al", 0.0335, 0.8116, 0.0865], ["O", 0.9688, 0.3318, 0.9715], ["O", 0.8954, 0.7417, 0.0868], ["Al", 0.8819, 0.288, 0.8587], ["O", 0.7461, 0.2409, 0.9206], ["O", 0.5736, 0.3872, 0.8779], ["O", 0.7098, 0.8581, 0.0677], ["Ba", 0.6979, 0.1315, 0.683], ["Al", 0.5169, 0.2273, 0.5125], ["Al", 0.5198, 0.8774, 0.3359], ["Al", 0.1848, 0.1999, 0.4171], ["O", 0.5068, 0.9746, 0.0796], ["O", 0.6835, 0.5805, 0.524], ["O", 0.275, 0.1114, 0.3717], ["Ba", 0.4651, 0.9331, 0.672], ["O", 0.8788, 0.6176, 0.3933], ["Al", 0.4986, 0.3413, 0.9937], ["Ba", 0.9585, 0.546, 0.0193], ["O", 0.4607, 0.0946, 0.5231], ["O", 0.5814, 0.2781, 0.6356], ["Ba", 0.9475, 0.0813, 0.9746], ["Ba", 0.1114, 0.6147, 0.6701], ["O", 0.56, 0.076, 0.8778], ["O", 0.0466, 0.9204, 0.0003], ["Ba", 0.8237, 0.2918, 0.1463], ["Ba", 0.73, 0.7476, 0.2576], ["Al", 0.7672, 0.7487, 0.0101], ["Al", 0.8117, 0.6589, 0.5123], ["O", 0.8878, 0.6471, 0.637], ["O", 0.3062, 0.7708, 0.6667], ["O", 0.876, 0.9752, 0.2989], ["O", 0.6822, 0.8978, 0.6736], ["O", 0.0994, 0.8541, 0.2154], ["Ba", 0.8795, 0.8295, 0.7309], ["O", 0.9473, 0.4757, 0.2192], ["Al", 0.1414, 0.3779, 0.5727], ["Ba", 0.2001, 0.8679, 0.8595], ["O", 0.0588, 0.4578, 0.4984], ["O", 0.7448, 0.0064, 0.4891], ["Ba", 0.1601, 0.0515, 0.176], ["O", 0.2766, 0.4503, 0.5673], ["O", 0.3142, 0.2091, 0.1403], ["O", 0.1908, 0.5212, 0.0951], ["Ba", 0.1427, 0.3288, 0.1543], ["Ba", 0.1602, 0.3682, 0.8749], ["O", 0.0967, 0.8554, 0.6663], ["O", 0.797, 0.3823, 0.3709], ["Al", 0.6955, 0.8799, 0.5342], ["O", 0.1496, 0.5717, 0.8709], ["Ba", 0.5886, 0.448, 0.3876], ["O", 0.8148, 0.3967, 0.8067], ["O", 0.4935, 0.5787, 0.7235], ["O", 0.0663, 0.368, 0.6923], ["O", 0.2138, 0.3259, 0.3588], ["O", 0.7972, 0.7955, 0.4957], ["Al", 0.7107, 0.3728, 0.9032], ["Al", 0.6641, 0.5177, 0.097], ["Ba", 0.0213, 0.8579, 0.4029], ["Al", 0.9393, 0.1083, 0.2926], ["O", 0.1703, 0.2438, 0.5524], ["Al", 0.4537, 0.0004, 0.9463], ["O", 0.1493, 0.1828, 0.9788], ["Ba", 0.4275, 0.3724, 0.7125], ["O", 0.0527, 0.124, 0.3851], ["O", 0.6146, 0.2354, 0.4058], ["O", 0.3644, 0.2966, 0.9359], ["Ba", 0.4042, 0.573, 0.1777], ["Al", 0.2936, 0.1832, 0.9982], ["O", 0.7534, 0.447, 0.0229], ["Al", 0.3231, 0.4004, 0.4395], ["O", 0.1534, 0.728, 0.4826], ["O", 0.2748, 0.9389, 0.5247]]}, "run_times": ["r²SCAN and HSE06 on the channel's crystal in our DFT code (8 atoms): 8 s on 16 vCPUs (Intel Xeon).", "melt and quench of the insulator on the channel with PET-MAD, 10 runs (279 atoms): 1,095 to 4,038 s each on 16 vCPUs (AMD EPYC, Intel Xeon).", "r²SCAN relaxation of the stack in our DFT code, 10 runs (375 atoms): 244 to 581 s each on 16 vCPUs (AMD EPYC, Intel Xeon).", "melt, quench and vibrations of the glass with PET-MAD, on its energy's gradient, 6 runs (108 atoms): 2,000 to 3,455 s each on 4 vCPUs (AMD EPYC, Intel Xeon).", "r²SCAN relaxation of the glass in our DFT code, 6 runs (108 atoms): 243 to 555 s each on 16 vCPUs (AMD EPYC, Intel Xeon).", "levels of the glass in our DFT code, once with HSE06 and twice with dielectric-dependent PBE0, 6 runs (108 atoms): 201 to 757 s each on 16 vCPUs (AMD EPYC, Intel Xeon)."]}